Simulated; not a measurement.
{"material": "Cu on ZnSe(001)", "family": "semiconductors under one contact", "design": {"semiconductor": "ZnSe", "face": "(001)", "contact": "Cu"}, "name": "Cu on ZnSe(001)", "semiconductor": "ZnSe", "semiconductor_face": "(001)", "contact": "Cu", "contact_structure": "fcc", "contact_space_group": "Fm-3m", "spin": "none, so any magnetic order is left out", "terminating_element": null, "segregated_element": null, "method": "Periodic cells of alternating semiconductor and contact, each with two interfaces and its own orientation of the contact, which takes the strain. The learned potential PET-MAD chose each cell's endings and arrangement. Our DFT code then relaxed all but the semiconductor's middle in r²SCAN (PAW, 480 eV). A barrier joins r²SCAN's Fermi level to the bulk's HSE06 band edges through the electrostatic potential in that middle, with spin–orbit coupling in the valence edge. It and the interface energy are means of the cell's two interfaces. The interface energy is against the bulk semiconductor and the strained contact, whose strain energy is the learned potential's, at the chemical potentials given, which are in the middle of any range that is left free, and against the pure element for any added atoms. That with no reservoir has each cell at the potentials that favour it least, of those that the two crystals allow. A relaxation has settled once its forces are under 0.12 eV/Å and the next step promises under 0.03 eV, or once they are under 0.35 eV/Å and two steps have gained under 0.03 eV.", "check_against_measurements": {"summary": "The calculated electron barriers were compared with 84 published values, for cleanly laid metals and a few silicides on 16 semiconductors, and their difference between two semiconductors under one contact was 0.42 eV off (root mean square), or 0.38 eV without two partly finished cases. Diamond, SiC, GaN and ZnO were then set aside, as their barriers had been 0.6 to 1.2 eV off in separate checks of changing the contact, and on the other eleven it was 0.30 eV off, against 0.58 eV for predicting none, with barriers that were 0.16 eV too low on average, and nearly 0.4 eV on ZnS, ZnTe and CdTe. The difference between two contacts on one III–V crystal was worse than predicting none, and so was that between two nitrides or other such compounds on Si or Ge. On Ge, counting a later comparison, six of the seven contacts that were calculated under 0.35 eV measure 0.49 to 0.60. The ordered alloys, InAs, GaSb, AlSb, AlP, BP, BAs, BeTe, CdSe, the polar faces of CdS, compound contacts on any of these but Si and Ge, hole barriers, interface energies and the effect of changing the face are unchecked.", "properties": {"electron barrier": {"bar": "missed, with an error in a change of 0.42 eV, against a bar of 0.40 and 1.50 for predicting no change, once two partly finished cases are counted", "least_change_taken_as_resolved": "0.45 eV"}}, "failed": {"a barrier's change between two contacts on one III–V crystal": "an error in a change of 0.22 eV, against a bar of 0.40 and 0.17 for predicting no change", "a barrier's change between two nitrides or other such compounds on Si or Ge": "an error in a change of 0.36 eV, against a bar of 0.40 and 0.26 for predicting no change"}}, "notes": ["every interface is clean and at 0 K; the search lets the outer 3 to 4 Å of each crystal mix, which for a reactive metal can take up most or all of the contact, as that may be only 11 Å thick", "the search is short and can miss the lowest arrangement, and the barriers have no image lowering or band bending", "the k-mesh is shifted to leave out the zone's centre, so states at a band's very edge aren't sampled; a negative barrier means that the Fermi level lies in the band, and its size is rough", "VASP supplied the band edges' small steps from the k-mesh to the true extrema, and the spin–orbit shift"], "caution": "Some of these results are doubtful; see the notes after them.", "electron_barrier_eV": 0.94, "hole_barrier_eV": 1.35, "hse06_band_gap_eV": 2.29, "interface_energy_J_per_m2": 1.17, "interface_energy_with_no_reservoir_J_per_m2": 1.59, "values_are": "means over the cells", "cells_without_a_result": 0, "barrier_standard_error_eV": 0.07, "barrier_standard_error_is": "from the 0.14 eV by which such a contact's cells usually scatter", "chemical_potentials_against_the_elements_eV": {"Zn": -0.85, "Se": -0.85, "Cu": 0.0}, "cells": [{"contact_face": "(100)", "contact_strains_percent": [0.2, 0.2], "area_angstrom2": 64.2, "formula": "Cu80Se36Zn32", "electron_barrier_eV": 0.95, "hole_barrier_eV": 1.34, "interface_energy_J_per_m2": 1.21, "k_mesh": [4, 4, 1], "largest_force_eV_per_angstrom": 0.033, "relaxation_settled": true, "thickest_mixed_layer_angstrom": 0.0, "contact_atoms": 80, "contact_atoms_over_3.6_angstrom_from_the_semiconductors": 60, "structure_from_the_learned_potential": {"lattice_angstrom": [[8.015, 0.0, 0.0], [0.0, 8.015, 0.0], [1.042, -1.6, 39.077]], "species": ["Cu", "Cu", "Cu", "Cu", "Cu", "Cu", "Cu", "Cu", "Cu", "Cu", "Cu", "Cu", "Cu", "Cu", "Cu", "Cu", "Cu", "Cu", "Cu", "Cu", "Se", "Se", "Se", "Se", "Zn", "Zn", "Zn", "Zn", "Se", "Se", "Se", "Se", "Zn", "Zn", "Zn", "Zn", "Se", "Se", "Se", "Se", "Zn", "Zn", "Zn", "Zn", "Se", "Se", "Se", "Se", "Zn", "Zn", "Zn", "Zn", "Se", "Se", "Se", "Se", "Zn", "Zn", "Zn", "Zn", "Se", "Se", "Se", "Se", "Zn", "Zn", "Zn", "Zn", "Se", "Se", "Se", "Se", "Zn", "Zn", "Zn", "Zn", "Se", "Se", "Se", "Se", "Zn", "Zn", "Zn", "Zn", "Se", "Se", "Se", "Se", "Cu", "Cu", "Cu", "Cu", "Cu", "Cu", "Cu", "Cu", "Cu", "Cu", "Cu", "Cu", "Cu", "Cu", "Cu", "Cu", "Cu", "Cu", "Cu", "Cu", "Cu", "Cu", "Cu", "Cu", "Cu", "Cu", "Cu", "Cu", "Cu", "Cu", "Cu", "Cu", "Cu", "Cu", "Cu", "Cu", "Cu", "Cu", "Cu", "Cu", "Cu", "Cu", "Cu", "Cu", "Cu", "Cu", "Cu", "Cu", "Cu", "Cu", "Cu", "Cu", "Cu", "Cu", "Cu", "Cu", "Cu", "Cu", "Cu", "Cu"], "cartesian_positions_angstrom": [[7.454, 3.897, -15.105], [3.445, 7.904, -15.104], [4.265, 5.475, -15.088], [0.259, 1.465, -15.087], [5.071, 3.111, -15.075], [1.064, 7.115, -15.074], [6.664, 6.338, -15.066], [2.657, 2.331, -15.066], [5.895, 0.659, -15.056], [1.889, 4.666, -15.056], [4.273, 1.445, -13.412], [0.264, 5.449, -13.41], [6.639, 2.308, -13.35], [2.629, 6.311, -13.347], [5.881, 4.729, -13.308], [1.876, 0.72, -13.308], [1.046, 3.122, -13.301], [5.051, 7.132, -13.3], [7.519, 7.893, -13.113], [3.512, 3.885, -13.111], [0.066, 1.844, -11.444], [4.075, 5.85, -11.444], [7.969, 6.174, -11.258], [3.96, 2.163, -11.258], [6.021, 2.007, -9.975], [2.015, 6.014, -9.975], [2.003, 1.981, -9.855], [6.013, 5.988, -9.855], [1.99, 4.024, -8.516], [5.998, 0.016, -8.515], [6.029, 3.976, -8.494], [2.021, 7.983, -8.494], [4.003, 3.999, -7.096], [8.011, 8.006, -7.095], [0.009, 4.015, -7.068], [4.016, 0.008, -7.067], [4.01, 6.004, -5.675], [4.005, 2.009, -5.663], [-0.003, 6.016, -5.663], [0.002, 1.996, -5.675], [6.011, 2.004, -4.25], [6.011, 6.011, -4.25], [2.004, 2.004, -4.25], [2.004, 6.011, -4.25], [6.011, 4.007, -2.834], [6.011, 8.014, -2.834], [2.004, 4.007, -2.834], [2.004, 8.014, -2.834], [0.0, 8.014, -1.417], [0.0, 4.007, -1.417], [4.007, 8.014, -1.417], [4.007, 4.007, -1.417], [0.0, 2.004, 0.0], [0.0, 6.011, 0.0], [4.007, 2.004, 0.0], [4.007, 6.011, 0.0], [2.004, 6.011, 1.417], [2.004, 2.004, 1.417], [6.011, 6.011, 1.417], [6.011, 2.004, 1.417], [2.004, 8.014, 2.834], [2.004, 4.007, 2.834], [6.011, 8.014, 2.834], [6.011, 4.007, 2.834], [4.007, 4.007, 4.25], [4.007, 8.014, 4.25], [0.0, 4.007, 4.25], [0.0, 0.0, 4.25], [3.998, 6.008, 5.664], [4.011, 2.006, 5.677], [0.004, 6.013, 5.677], [-0.009, 2.001, 5.664], [1.993, 2.008, 7.068], [6.0, 6.016, 7.068], [6.016, 1.997, 7.096], [2.009, 6.004, 7.096], [6.037, 4.021, 8.497], [2.029, 0.014, 8.497], [5.99, 7.998, 8.516], [1.982, 3.991, 8.516], [4.024, 4.004, 9.857], [0.016, 8.014, 9.857], [4.0, 0.009, 9.974], [8.007, 4.018, 9.975], [3.847, 5.962, 11.26], [7.85, 1.956, 11.26], [4.155, 2.066, 11.438], [0.149, 6.076, 11.438], [2.112, 5.548, 13.107], [6.117, 1.543, 13.108], [6.883, 7.085, 13.296], [2.878, 3.08, 13.297], [1.269, 7.924, 13.311], [5.278, 3.921, 13.312], [7.695, 4.665, 13.358], [3.684, 0.659, 13.358], [0.546, 2.305, 13.413], [4.549, 6.314, 13.415], [5.339, 7.934, 15.057], [1.332, 3.926, 15.057], [7.671, 0.687, 15.064], [3.664, 4.695, 15.066], [6.893, 3.1, 15.076], [2.884, 7.108, 15.078], [4.53, 2.298, 15.086], [0.522, 6.304, 15.087], [6.107, 5.487, 15.109], [2.099, 1.48, 15.109], [5.296, 3.902, 16.878], [2.905, 3.094, 16.867], [0.493, 2.301, 16.851], [6.111, 1.501, 16.874], [4.5, 6.308, 16.85], [2.104, 5.508, 16.874], [7.72, 4.7, 16.865], [3.713, 0.693, 16.865], [1.288, 7.909, 16.878], [6.912, 7.102, 16.867], [3.702, 4.704, 18.651], [1.302, 3.897, 18.646], [6.912, 3.102, 18.648], [4.504, 2.296, 18.658], [2.905, 7.109, 18.648], [0.497, 6.303, 18.658], [6.107, 5.504, 18.646], [2.099, 1.497, 18.646], [7.709, 0.697, 18.651], [5.309, 7.904, 18.646], [2.105, 5.501, 20.431], [7.714, 4.701, 20.429], [5.306, 3.902, 20.422], [2.899, 3.096, 20.434], [1.299, 7.909, 20.422], [6.906, 7.104, 20.434], [4.506, 6.306, 20.434], [0.498, 2.299, 20.434], [6.112, 1.494, 20.431], [3.706, 0.694, 20.429], [0.504, 6.299, 22.205], [6.103, 5.5, 22.214], [3.703, 4.691, 22.212], [1.304, 3.904, 22.229], [7.71, 0.684, 22.213], [5.311, 7.911, 22.23], [2.904, 7.115, 22.201], [6.911, 3.109, 22.202], [4.511, 2.292, 22.204], [2.096, 1.493, 22.214]]}, "structure_relaxed_in_r2scan": {"lattice_angstrom": [[8.015, 0.0, 0.0], [0.0, 8.015, 0.0], [1.012, -1.591, 39.232]], "species": ["Cu", "Cu", "Cu", "Cu", "Cu", "Cu", "Cu", "Cu", "Cu", "Cu", "Cu", "Cu", "Cu", "Cu", "Cu", "Cu", "Cu", "Cu", "Cu", "Cu", "Se", "Se", "Se", "Se", "Zn", "Zn", "Zn", "Zn", "Se", "Se", "Se", "Se", "Zn", "Zn", "Zn", "Zn", "Se", "Se", "Se", "Se", "Zn", "Zn", "Zn", "Zn", "Se", "Se", "Se", "Se", "Zn", "Zn", "Zn", "Zn", "Se", "Se", "Se", "Se", "Zn", "Zn", "Zn", "Zn", "Se", "Se", "Se", "Se", "Zn", "Zn", "Zn", "Zn", "Se", "Se", "Se", "Se", "Zn", "Zn", "Zn", "Zn", "Se", "Se", "Se", "Se", "Zn", "Zn", "Zn", "Zn", "Se", "Se", "Se", "Se", "Cu", "Cu", "Cu", "Cu", "Cu", "Cu", "Cu", "Cu", "Cu", "Cu", "Cu", "Cu", "Cu", "Cu", "Cu", "Cu", "Cu", "Cu", "Cu", "Cu", "Cu", "Cu", "Cu", "Cu", "Cu", "Cu", "Cu", "Cu", "Cu", "Cu", "Cu", "Cu", "Cu", "Cu", "Cu", "Cu", "Cu", "Cu", "Cu", "Cu", "Cu", "Cu", "Cu", "Cu", "Cu", "Cu", "Cu", "Cu", "Cu", "Cu", "Cu", "Cu", "Cu", "Cu", "Cu", "Cu", "Cu", "Cu", "Cu", "Cu"], "cartesian_positions_angstrom": [[7.469, 3.895, -15.122], [3.462, 7.902, -15.122], [4.276, 5.473, -15.095], [0.269, 1.466, -15.095], [5.08, 3.107, -15.094], [1.073, 7.113, -15.093], [6.668, 6.34, -15.08], [2.661, 2.333, -15.08], [5.904, 0.661, -15.068], [1.896, 4.668, -15.068], [4.272, 1.449, -13.411], [0.264, 5.455, -13.41], [6.639, 2.314, -13.354], [2.631, 6.32, -13.354], [5.894, 4.722, -13.328], [1.888, 0.714, -13.328], [1.056, 3.122, -13.291], [5.062, 7.13, -13.291], [7.528, 7.897, -13.124], [3.521, 3.889, -13.123], [0.042, 1.832, -11.441], [4.05, 5.838, -11.441], [7.967, 6.158, -11.249], [3.959, 2.15, -11.249], [6.023, 2.017, -9.962], [2.016, 6.024, -9.962], [1.986, 1.984, -9.863], [5.994, 5.991, -9.863], [1.984, 4.026, -8.509], [5.991, 0.019, -8.509], [6.02, 3.986, -8.482], [2.013, 7.994, -8.482], [3.994, 4.0, -7.096], [8.002, 8.007, -7.096], [0.004, 4.016, -7.066], [4.012, 0.009, -7.066], [4.008, 6.005, -5.67], [4.005, 2.01, -5.659], [-0.003, 6.018, -5.659], [0.001, 1.998, -5.67], [6.011, 2.004, -4.25], [6.011, 6.011, -4.25], [2.004, 2.004, -4.25], [2.004, 6.011, -4.25], [6.011, 4.007, -2.834], [6.011, 8.014, -2.834], [2.004, 4.007, -2.834], [2.004, 8.014, -2.834], [0.0, 8.014, -1.417], [0.0, 4.007, -1.417], [4.007, 8.014, -1.417], [4.007, 4.007, -1.417], [0.0, 2.004, 0.0], [0.0, 6.011, 0.0], [4.007, 2.004, 0.0], [4.007, 6.011, 0.0], [2.004, 6.011, 1.417], [2.004, 2.004, 1.417], [6.011, 6.011, 1.417], [6.011, 2.004, 1.417], [2.004, 8.014, 2.834], [2.004, 4.007, 2.834], [6.011, 8.014, 2.834], [6.011, 4.007, 2.834], [4.007, 4.007, 4.25], [4.007, 8.014, 4.25], [0.0, 4.007, 4.25], [0.0, 0.0, 4.25], [4.003, 6.009, 5.654], [4.017, 2.006, 5.664], [0.009, 6.013, 5.664], [-0.004, 2.002, 5.654], [1.998, 2.012, 7.055], [6.005, 6.019, 7.055], [6.022, 1.994, 7.086], [2.015, 6.002, 7.086], [6.042, 4.022, 8.464], [2.034, 0.015, 8.464], [6.0, 7.999, 8.493], [1.993, 3.992, 8.493], [4.037, 3.999, 9.838], [0.03, 8.008, 9.837], [4.003, 0.023, 9.939], [8.01, 4.032, 9.939], [3.869, 5.974, 11.216], [7.875, 1.968, 11.216], [4.188, 2.061, 11.407], [0.182, 6.07, 11.408], [2.116, 5.548, 13.074], [6.122, 1.541, 13.074], [6.886, 7.08, 13.246], [2.88, 3.073, 13.246], [1.282, 7.924, 13.29], [5.29, 3.918, 13.291], [7.689, 4.655, 13.312], [3.68, 0.648, 13.312], [0.545, 2.288, 13.377], [4.551, 6.296, 13.377], [5.339, 7.93, 15.015], [1.332, 3.922, 15.015], [7.666, 0.677, 15.029], [3.659, 4.684, 15.03], [6.898, 3.095, 15.047], [2.89, 7.103, 15.048], [4.529, 2.293, 15.04], [0.521, 6.3, 15.041], [6.113, 5.485, 15.079], [2.106, 1.478, 15.079], [5.292, 3.899, 16.876], [2.907, 3.091, 16.864], [0.494, 2.296, 16.841], [6.105, 1.499, 16.864], [4.501, 6.303, 16.841], [2.098, 5.506, 16.865], [7.723, 4.698, 16.86], [3.716, 0.691, 16.86], [1.285, 7.906, 16.876], [6.914, 7.098, 16.864], [3.695, 4.706, 18.677], [1.299, 3.895, 18.666], [6.909, 3.096, 18.663], [4.499, 2.295, 18.688], [2.902, 7.103, 18.663], [0.491, 6.302, 18.688], [6.107, 5.506, 18.669], [2.1, 1.499, 18.669], [7.702, 0.699, 18.677], [5.306, 7.902, 18.666], [2.092, 5.504, 20.492], [7.707, 4.696, 20.486], [5.298, 3.907, 20.476], [2.892, 3.102, 20.501], [1.291, 7.914, 20.476], [6.899, 7.109, 20.502], [4.501, 6.308, 20.487], [0.494, 2.3, 20.487], [6.1, 1.496, 20.492], [3.7, 0.689, 20.486], [0.489, 6.305, 22.298], [6.091, 5.506, 22.304], [3.694, 4.696, 22.311], [1.289, 3.91, 22.327], [7.701, 0.689, 22.311], [5.296, 7.917, 22.327], [2.889, 7.119, 22.293], [6.896, 3.112, 22.293], [4.496, 2.298, 22.298], [2.084, 1.498, 22.304]]}}, {"contact_face": "(100)", "contact_strains_percent": [-1.7, -1.7], "area_angstrom2": 80.3, "formula": "Cu106Se45Zn40", "electron_barrier_eV": 0.85, "hole_barrier_eV": 1.44, "interface_energy_J_per_m2": 1.17, "k_mesh": [4, 4, 1], "largest_force_eV_per_angstrom": 0.03, "relaxation_settled": true, "thickest_mixed_layer_angstrom": 0.0, "contact_atoms": 106, "contact_atoms_over_3.6_angstrom_from_the_semiconductors": 78, "structure_from_the_learned_potential": {"lattice_angstrom": [[4.007, 8.015, 0.0], [-8.015, 4.007, 0.0], [3.568, -2.331, 39.637]], "species": ["Cu", "Cu", "Cu", "Cu", "Cu", "Cu", "Cu", "Cu", "Cu", "Cu", "Cu", "Cu", "Cu", "Cu", "Cu", "Cu", "Cu", "Cu", "Cu", "Cu", "Cu", "Cu", "Cu", "Cu", "Cu", "Cu", "Cu", "Se", "Se", "Se", "Se", "Se", "Zn", "Zn", "Zn", "Zn", "Zn", "Se", "Se", "Se", "Se", "Se", "Zn", "Zn", "Zn", "Zn", "Zn", "Se", "Se", "Se", "Se", "Se", "Zn", "Zn", "Zn", "Zn", "Zn", "Se", "Se", "Se", "Se", "Se", "Zn", "Zn", "Zn", "Zn", "Zn", "Se", "Se", "Se", "Se", "Se", "Zn", "Zn", "Zn", "Zn", "Zn", "Se", "Se", "Se", "Se", "Se", "Zn", "Zn", "Zn", "Zn", "Zn", "Se", "Se", "Se", "Se", "Se", "Zn", "Zn", "Zn", "Zn", "Zn", "Se", "Se", "Se", "Se", "Se", "Zn", "Zn", "Zn", "Zn", "Zn", "Se", "Se", "Se", "Se", "Se", "Cu", "Cu", "Cu", "Cu", "Cu", "Cu", "Cu", "Cu", "Cu", "Cu", "Cu", "Cu", "Cu", "Cu", "Cu", "Cu", "Cu", "Cu", "Cu", "Cu", "Cu", "Cu", "Cu", "Cu", "Cu", "Cu", "Cu", "Cu", "Cu", "Cu", "Cu", "Cu", "Cu", "Cu", "Cu", "Cu", "Cu", "Cu", "Cu", "Cu", "Cu", "Cu", "Cu", "Cu", "Cu", "Cu", "Cu", "Cu", "Cu", "Cu", "Cu", "Cu", "Cu", "Cu", "Cu", "Cu", "Cu", "Cu", "Cu", "Cu", "Cu", "Cu", "Cu", "Cu", "Cu", "Cu", "Cu", "Cu", "Cu", "Cu", "Cu", "Cu", "Cu", "Cu", "Cu", "Cu", "Cu", "Cu", "Cu"], "cartesian_positions_angstrom": [[-3.949, 11.853, -15.297], [0.651, 8.763, -15.275], [-1.193, 2.03, -15.27], [1.889, 6.606, -15.27], [-4.574, 2.939, -15.255], [-5.789, 5.08, -15.246], [-0.287, 5.379, -15.239], [-3.627, 6.308, -15.223], [0.982, 3.244, -15.236], [-2.717, 9.662, -15.23], [-4.89, 8.464, -15.222], [-2.407, 4.162, -15.191], [-1.514, 7.551, -15.192], [2.362, 8.311, -13.546], [0.513, 1.521, -13.509], [-6.273, 3.388, -13.494], [-2.86, 2.439, -13.482], [-4.431, 10.187, -13.483], [-5.36, 6.769, -13.452], [0.217, 7.136, -13.435], [1.424, 4.937, -13.43], [-1.034, 9.232, -13.419], [-1.942, 5.858, -13.367], [-0.7, 3.678, -13.321], [-4.1, 4.557, -13.325], [-3.225, 8.017, -13.288], [-3.998, 11.943, -11.684], [-3.973, 6.145, -11.487], [0.035, 5.822, -11.461], [-4.062, 2.179, -11.399], [-0.021, 2.194, -11.243], [-4.002, 9.702, -11.184], [-1.971, 6.0, -9.991], [-2.111, 1.986, -9.922], [-5.943, 6.064, -9.924], [-1.951, 10.04, -9.867], [1.943, 5.968, -9.878], [-2.03, 4.02, -8.536], [-1.96, 7.985, -8.531], [1.979, 8.0, -8.525], [-5.999, 4.049, -8.516], [-6.009, 8.003, -8.448], [-0.006, 0.008, -7.105], [-3.967, 8.019, -7.084], [-0.032, 3.994, -7.081], [-4.004, 4.022, -7.077], [0.004, 8.002, -7.065], [-0.001, 10.022, -5.676], [-4.004, 6.019, -5.666], [-4.0, 10.028, -5.683], [-0.01, 1.996, -5.672], [-0.001, 5.998, -5.667], [2.004, 6.011, -4.25], [-2.004, 2.004, -4.25], [-2.004, 6.011, -4.25], [-2.004, 10.018, -4.25], [-6.011, 6.011, -4.25], [2.004, 8.014, -2.834], [-2.004, 4.007, -2.834], [-2.004, 8.014, -2.834], [-6.011, 4.007, -2.834], [-6.011, 8.014, -2.834], [-4.007, 8.014, -1.417], [0.0, 0.0, -1.417], [0.0, 4.007, -1.417], [0.0, 8.014, -1.417], [-4.007, 4.007, -1.417], [-4.007, 10.018, 0.0], [0.0, 2.004, 0.0], [0.0, 6.011, 0.0], [0.0, 10.018, 0.0], [-4.007, 6.011, 0.0], [-2.004, 6.011, 1.417], [-2.004, 10.018, 1.417], [-6.011, 6.011, 1.417], [2.004, 6.011, 1.417], [-2.004, 2.004, 1.417], [-2.004, 8.014, 2.834], [-6.011, 4.007, 2.834], [-6.011, 8.014, 2.834], [2.004, 8.014, 2.834], [-2.004, 4.007, 2.834], [0.0, 4.007, 4.25], [0.0, 8.014, 4.25], [-4.007, 4.007, 4.25], [-4.007, 8.014, 4.25], [0.0, 0.0, 4.25], [0.006, 6.007, 5.666], [-0.009, 10.027, 5.674], [-4.008, 6.011, 5.678], [-4.004, 10.009, 5.68], [-0.016, 2.005, 5.667], [-6.027, 6.011, 7.066], [-1.992, 6.008, 7.075], [-2.017, 2.039, 7.082], [2.006, 5.973, 7.083], [-2.003, 10.02, 7.1], [1.991, 8.014, 8.449], [-6.044, 4.027, 8.516], [-1.968, 8.0, 8.515], [-1.993, 4.036, 8.538], [1.973, 3.969, 8.535], [-0.054, 0.064, 9.886], [-3.987, 7.953, 9.875], [-4.041, 4.1, 9.902], [0.046, 7.948, 9.916], [-0.01, 3.991, 9.994], [-4.294, 10.011, 11.197], [-3.792, 2.022, 11.229], [-3.923, 6.037, 11.38], [-0.176, 1.983, 11.47], [0.148, 5.995, 11.483], [-2.049, 10.011, 11.695], [2.076, 5.253, 13.294], [-2.258, 2.718, 13.306], [-1.364, 6.136, 13.368], [-0.087, 3.972, 13.373], [-6.821, 5.822, 13.424], [-4.722, 7.071, 13.431], [-1.002, 0.592, 13.437], [0.831, 7.386, 13.452], [-3.478, 4.894, 13.464], [-3.764, 10.461, 13.491], [-0.414, 9.526, 13.505], [-2.551, 8.295, 13.513], [-5.635, 3.676, 13.534], [-1.776, 4.43, 15.195], [1.61, 3.538, 15.197], [2.528, 6.917, 15.228], [1.311, 9.061, 15.234], [-4.289, 8.749, 15.24], [0.379, 5.654, 15.233], [-0.558, 2.31, 15.24], [-3.902, 3.221, 15.26], [-0.854, 7.819, 15.258], [-7.34, 4.145, 15.267], [-2.999, 6.596, 15.262], [-5.185, 5.38, 15.27], [-2.094, 9.989, 15.3], [-6.876, 5.843, 17.071], [-0.086, 3.982, 17.071], [-2.237, 2.748, 17.082], [-3.47, 4.909, 17.081], [-4.714, 7.066, 17.079], [2.064, 5.217, 17.076], [0.841, 7.364, 17.076], [-1.312, 6.128, 17.07], [-2.56, 8.293, 17.093], [-3.797, 10.451, 17.078], [-1.014, 0.598, 17.081], [-0.385, 9.53, 17.078], [-5.629, 3.675, 17.096], [1.607, 3.52, 18.903], [0.376, 5.674, 18.91], [-1.778, 4.443, 18.907], [-3.012, 6.6, 18.908], [-4.252, 8.76, 18.91], [2.534, 6.91, 18.908], [1.302, 9.065, 18.908], [-0.855, 7.832, 18.904], [-2.09, 9.991, 18.91], [-7.331, 4.137, 18.905], [-0.547, 2.288, 18.911], [-3.934, 3.21, 18.911], [-5.173, 5.37, 18.906], [2.07, 5.212, 20.736], [0.84, 7.366, 20.731], [-1.318, 6.137, 20.734], [-2.552, 8.294, 20.734], [-3.787, 10.453, 20.734], [-1.008, 0.592, 20.731], [-2.239, 2.749, 20.739], [-0.391, 9.528, 20.731], [-5.633, 3.676, 20.729], [-6.866, 5.834, 20.734], [-0.083, 3.98, 20.732], [-3.472, 4.905, 20.733], [-4.712, 7.064, 20.727], [2.533, 6.906, 22.561], [1.31, 9.059, 22.548], [-0.848, 7.821, 22.562], [-2.088, 9.995, 22.541], [-7.333, 4.143, 22.559], [-0.534, 2.293, 22.572], [-1.768, 4.445, 22.568], [-3.933, 3.219, 22.563], [-5.17, 5.376, 22.555], [1.61, 3.52, 22.57], [0.376, 5.667, 22.568], [-3.019, 6.598, 22.556], [-4.259, 8.75, 22.567]]}, "structure_relaxed_in_r2scan": {"lattice_angstrom": [[4.007, 8.015, 0.0], [-8.015, 4.007, 0.0], [3.583, -2.355, 39.606]], "species": ["Cu", "Cu", "Cu", "Cu", "Cu", "Cu", "Cu", "Cu", "Cu", "Cu", "Cu", "Cu", "Cu", "Cu", "Cu", "Cu", "Cu", "Cu", "Cu", "Cu", "Cu", "Cu", "Cu", "Cu", "Cu", "Cu", "Cu", "Se", "Se", "Se", "Se", "Se", "Zn", "Zn", "Zn", "Zn", "Zn", "Se", "Se", "Se", "Se", "Se", "Zn", "Zn", "Zn", "Zn", "Zn", "Se", "Se", "Se", "Se", "Se", "Zn", "Zn", "Zn", "Zn", "Zn", "Se", "Se", "Se", "Se", "Se", "Zn", "Zn", "Zn", "Zn", "Zn", "Se", "Se", "Se", "Se", "Se", "Zn", "Zn", "Zn", "Zn", "Zn", "Se", "Se", "Se", "Se", "Se", "Zn", "Zn", "Zn", "Zn", "Zn", "Se", "Se", "Se", "Se", "Se", "Zn", "Zn", "Zn", "Zn", "Zn", "Se", "Se", "Se", "Se", "Se", "Zn", "Zn", "Zn", "Zn", "Zn", "Se", "Se", "Se", "Se", "Se", "Cu", "Cu", "Cu", "Cu", "Cu", "Cu", "Cu", "Cu", "Cu", "Cu", "Cu", "Cu", "Cu", "Cu", "Cu", "Cu", "Cu", "Cu", "Cu", "Cu", "Cu", "Cu", "Cu", "Cu", "Cu", "Cu", "Cu", "Cu", "Cu", "Cu", "Cu", "Cu", "Cu", "Cu", "Cu", "Cu", "Cu", "Cu", "Cu", "Cu", "Cu", "Cu", "Cu", "Cu", "Cu", "Cu", "Cu", "Cu", "Cu", "Cu", "Cu", "Cu", "Cu", "Cu", "Cu", "Cu", "Cu", "Cu", "Cu", "Cu", "Cu", "Cu", "Cu", "Cu", "Cu", "Cu", "Cu", "Cu", "Cu", "Cu", "Cu", "Cu", "Cu", "Cu", "Cu", "Cu", "Cu", "Cu", "Cu"], "cartesian_positions_angstrom": [[-3.955, 11.866, -15.302], [0.646, 8.78, -15.266], [-1.2, 2.043, -15.266], [1.883, 6.618, -15.267], [-4.576, 2.945, -15.246], [-5.794, 5.097, -15.246], [-0.288, 5.4, -15.224], [-3.635, 6.318, -15.211], [0.974, 3.258, -15.24], [-2.715, 9.683, -15.233], [-4.892, 8.47, -15.228], [-2.409, 4.176, -15.186], [-1.516, 7.557, -15.187], [2.361, 8.318, -13.55], [0.504, 1.535, -13.511], [-6.278, 3.407, -13.506], [-2.848, 2.446, -13.465], [-4.425, 10.202, -13.487], [-5.376, 6.774, -13.444], [0.218, 7.15, -13.413], [1.446, 4.949, -13.438], [-1.046, 9.246, -13.408], [-1.947, 5.869, -13.365], [-0.698, 3.696, -13.329], [-4.109, 4.565, -13.333], [-3.231, 8.028, -13.314], [-3.995, 11.94, -11.699], [-3.964, 6.142, -11.486], [0.039, 5.791, -11.461], [-4.049, 2.166, -11.381], [-0.005, 2.18, -11.222], [-4.002, 9.701, -11.173], [-1.968, 5.992, -9.992], [-2.103, 1.967, -9.919], [-5.922, 6.054, -9.922], [-1.952, 10.038, -9.866], [1.942, 5.962, -9.88], [-2.023, 4.011, -8.52], [-1.961, 7.979, -8.516], [1.981, 7.989, -8.5], [-5.992, 4.044, -8.493], [-6.005, 7.997, -8.432], [-0.001, 0.004, -7.1], [-3.965, 8.015, -7.081], [-0.031, 3.989, -7.08], [-3.997, 4.019, -7.071], [0.002, 7.996, -7.058], [0.0, 10.018, -5.667], [-4.002, 6.017, -5.656], [-3.999, 10.023, -5.674], [-0.009, 1.994, -5.663], [-0.001, 5.992, -5.657], [2.004, 6.011, -4.25], [-2.004, 2.004, -4.25], [-2.004, 6.011, -4.25], [-2.004, 10.018, -4.25], [-6.011, 6.011, -4.25], [2.004, 8.014, -2.834], [-2.004, 4.007, -2.834], [-2.004, 8.014, -2.834], [-6.011, 4.007, -2.834], [-6.011, 8.014, -2.834], [-4.007, 8.014, -1.417], [0.0, 0.0, -1.417], [0.0, 4.007, -1.417], [0.0, 8.014, -1.417], [-4.007, 4.007, -1.417], [-4.007, 10.018, 0.0], [0.0, 2.004, 0.0], [0.0, 6.011, 0.0], [0.0, 10.018, 0.0], [-4.007, 6.011, 0.0], [-2.004, 6.011, 1.417], [-2.004, 10.018, 1.417], [-6.011, 6.011, 1.417], [2.004, 6.011, 1.417], [-2.004, 2.004, 1.417], [-2.004, 8.014, 2.834], [-6.011, 4.007, 2.834], [-6.011, 8.014, 2.834], [2.004, 8.014, 2.834], [-2.004, 4.007, 2.834], [0.0, 4.007, 4.25], [0.0, 8.014, 4.25], [-4.007, 4.007, 4.25], [-4.007, 8.014, 4.25], [0.0, 0.0, 4.25], [0.004, 6.008, 5.658], [-0.012, 10.029, 5.667], [-4.011, 6.012, 5.67], [-4.006, 10.011, 5.672], [-0.02, 2.007, 5.659], [-6.032, 6.018, 7.066], [-1.995, 6.007, 7.074], [-2.022, 2.043, 7.085], [2.002, 5.978, 7.085], [-2.006, 10.025, 7.1], [1.984, 8.019, 8.44], [-6.053, 4.034, 8.504], [-1.973, 8.004, 8.497], [-2.003, 4.037, 8.529], [1.967, 3.979, 8.523], [-0.061, 0.078, 9.9], [-3.987, 7.968, 9.879], [-4.058, 4.103, 9.914], [0.036, 7.941, 9.924], [-0.018, 3.997, 10.0], [-4.301, 10.025, 11.198], [-3.81, 2.02, 11.227], [-3.924, 6.05, 11.374], [-0.213, 1.998, 11.48], [0.145, 5.998, 11.493], [-2.057, 10.012, 11.725], [2.076, 5.257, 13.31], [-2.252, 2.706, 13.319], [-1.377, 6.139, 13.366], [-0.084, 3.972, 13.391], [-6.814, 5.812, 13.405], [-4.721, 7.073, 13.44], [-1.003, 0.572, 13.459], [0.831, 7.396, 13.465], [-3.482, 4.884, 13.463], [-3.761, 10.449, 13.512], [-0.412, 9.531, 13.524], [-2.542, 8.296, 13.534], [-5.643, 3.668, 13.558], [-1.777, 4.426, 15.201], [1.609, 3.533, 15.201], [2.523, 6.904, 15.249], [1.316, 9.062, 15.255], [-4.285, 8.744, 15.254], [0.378, 5.652, 15.229], [-0.552, 2.303, 15.238], [-3.898, 3.222, 15.269], [-0.851, 7.808, 15.27], [-7.338, 4.151, 15.277], [-2.998, 6.588, 15.265], [-5.186, 5.378, 15.273], [-2.094, 9.984, 15.32], [-6.874, 5.841, 17.075], [-0.085, 3.978, 17.07], [-2.232, 2.744, 17.089], [-3.472, 4.906, 17.087], [-4.709, 7.06, 17.08], [2.063, 5.212, 17.086], [0.837, 7.356, 17.087], [-1.309, 6.123, 17.073], [-2.558, 8.286, 17.105], [-3.795, 10.449, 17.082], [-1.008, 0.593, 17.089], [-0.382, 9.524, 17.078], [-5.622, 3.671, 17.104], [1.608, 3.515, 18.886], [0.378, 5.665, 18.914], [-1.775, 4.441, 18.894], [-3.009, 6.592, 18.906], [-4.248, 8.755, 18.904], [2.534, 6.902, 18.9], [1.306, 9.061, 18.896], [-0.854, 7.824, 18.899], [-2.085, 9.987, 18.899], [-7.325, 4.135, 18.894], [-0.544, 2.285, 18.913], [-3.928, 3.204, 18.911], [-5.17, 5.37, 18.902], [2.076, 5.202, 20.735], [0.845, 7.361, 20.722], [-1.311, 6.129, 20.729], [-2.549, 8.286, 20.733], [-3.783, 10.449, 20.715], [-1.002, 0.586, 20.716], [-2.231, 2.744, 20.736], [-0.387, 9.52, 20.717], [-5.628, 3.673, 20.724], [-6.862, 5.829, 20.733], [-0.076, 3.973, 20.716], [-3.471, 4.898, 20.724], [-4.709, 7.062, 20.708], [2.542, 6.898, 22.537], [1.318, 9.052, 22.522], [-0.841, 7.812, 22.545], [-2.082, 9.988, 22.517], [-7.326, 4.132, 22.537], [-0.527, 2.281, 22.554], [-1.76, 4.435, 22.54], [-3.928, 3.209, 22.543], [-5.16, 5.372, 22.536], [1.616, 3.512, 22.548], [0.382, 5.658, 22.548], [-3.016, 6.592, 22.534], [-4.251, 8.745, 22.549]]}}, {"contact_face": "(100)", "contact_strains_percent": [-1.7, -1.7], "area_angstrom2": 80.3, "formula": "Cu104Se45Zn40", "electron_barrier_eV": 0.99, "hole_barrier_eV": 1.3, "interface_energy_J_per_m2": 1.19, "k_mesh": [4, 4, 1], "largest_force_eV_per_angstrom": 0.028, "relaxation_settled": true, "thickest_mixed_layer_angstrom": 0.0, "contact_atoms": 104, "contact_atoms_over_3.6_angstrom_from_the_semiconductors": 78, "structure_from_the_learned_potential": {"lattice_angstrom": [[4.007, 8.015, 0.0], [-8.015, 4.007, 0.0], [4.054, 2.036, 39.455]], "species": ["Cu", "Cu", "Cu", "Cu", "Cu", "Cu", "Cu", "Cu", "Cu", "Cu", "Cu", "Cu", "Cu", "Cu", "Cu", "Cu", "Cu", "Cu", "Cu", "Cu", "Cu", "Cu", "Cu", "Cu", "Cu", "Cu", "Se", "Se", "Se", "Se", "Se", "Zn", "Zn", "Zn", "Zn", "Zn", "Se", "Se", "Se", "Se", "Se", "Zn", "Zn", "Zn", "Zn", "Zn", "Se", "Se", "Se", "Se", "Se", "Zn", "Zn", "Zn", "Zn", "Zn", "Se", "Se", "Se", "Se", "Se", "Zn", "Zn", "Zn", "Zn", "Zn", "Se", "Se", "Se", "Se", "Se", "Zn", "Zn", "Zn", "Zn", "Zn", "Se", "Se", "Se", "Se", "Se", "Zn", "Zn", "Zn", "Zn", "Zn", "Se", "Se", "Se", "Se", "Se", "Zn", "Zn", "Zn", "Zn", "Zn", "Se", "Se", "Se", "Se", "Se", "Zn", "Zn", "Zn", "Zn", "Zn", "Se", "Se", "Se", "Se", "Se", "Cu", "Cu", "Cu", "Cu", "Cu", "Cu", "Cu", "Cu", "Cu", "Cu", "Cu", "Cu", "Cu", "Cu", "Cu", "Cu", "Cu", "Cu", "Cu", "Cu", "Cu", "Cu", "Cu", "Cu", "Cu", "Cu", "Cu", "Cu", "Cu", "Cu", "Cu", "Cu", "Cu", "Cu", "Cu", "Cu", "Cu", "Cu", "Cu", "Cu", "Cu", "Cu", "Cu", "Cu", "Cu", "Cu", "Cu", "Cu", "Cu", "Cu", "Cu", "Cu", "Cu", "Cu", "Cu", "Cu", "Cu", "Cu", "Cu", "Cu", "Cu", "Cu", "Cu", "Cu", "Cu", "Cu", "Cu", "Cu", "Cu", "Cu", "Cu", "Cu", "Cu", "Cu", "Cu", "Cu", "Cu", "Cu"], "cartesian_positions_angstrom": [[0.09, 6.25, -15.191], [0.4, 3.778, -15.19], [-0.234, 8.701, -15.18], [-4.55, 3.18, -15.181], [-4.868, 5.638, -15.169], [-7.323, 5.285, -15.163], [-2.389, 5.928, -15.158], [-2.083, 3.494, -15.158], [-5.181, 8.101, -15.145], [-2.991, 10.868, -15.138], [-2.677, 8.384, -15.14], [-1.771, 0.965, -15.128], [2.555, 6.587, -15.116], [-0.719, 2.406, -13.45], [-3.139, 2.107, -13.431], [-4.058, 9.452, -13.413], [-5.911, 4.237, -13.383], [-3.806, 7.053, -13.362], [-0.985, 4.819, -13.359], [-1.322, 7.301, -13.343], [1.482, 5.168, -13.348], [-6.285, 6.707, -13.317], [-1.582, 9.772, -13.309], [1.126, 7.656, -13.289], [-3.468, 4.539, -13.296], [3.661, 7.946, -13.087], [0.015, 6.1, -11.503], [-3.979, 5.888, -11.332], [0.064, 1.831, -11.342], [-0.04, 9.944, -11.291], [-4.053, 10.211, -11.25], [-1.983, 1.994, -9.947], [-1.986, 6.022, -9.935], [-5.962, 5.973, -9.906], [1.974, 6.029, -9.894], [-2.041, 10.05, -9.896], [-1.967, 4.008, -8.536], [1.991, 3.999, -8.535], [-2.005, 8.016, -8.518], [1.981, 8.027, -8.482], [-5.995, 4.01, -8.45], [-4.015, 8.012, -7.101], [-3.967, 4.012, -7.083], [0.009, 4.0, -7.082], [3.999, 8.011, -7.069], [-0.018, 8.025, -7.069], [0.002, 10.027, -5.663], [-4.004, 6.016, -5.673], [-4.01, 10.007, -5.671], [-0.002, 2.002, -5.664], [-0.002, 6.008, -5.672], [2.004, 6.011, -4.25], [-2.004, 2.004, -4.25], [-2.004, 6.011, -4.25], [-2.004, 10.018, -4.25], [-6.011, 6.011, -4.25], [2.004, 8.014, -2.834], [-2.004, 4.007, -2.834], [-2.004, 8.014, -2.834], [-6.011, 4.007, -2.834], [-6.011, 8.014, -2.834], [-4.007, 8.014, -1.417], [0.0, 0.0, -1.417], [0.0, 4.007, -1.417], [0.0, 8.014, -1.417], [-4.007, 4.007, -1.417], [-4.007, 10.018, 0.0], [0.0, 2.004, 0.0], [0.0, 6.011, 0.0], [0.0, 10.018, 0.0], [-4.007, 6.011, 0.0], [-2.004, 6.011, 1.417], [-2.004, 10.018, 1.417], [-6.011, 6.011, 1.417], [2.004, 6.011, 1.417], [-2.004, 2.004, 1.417], [-2.004, 8.014, 2.834], [-6.011, 4.007, 2.834], [-6.011, 8.014, 2.834], [2.004, 8.014, 2.834], [-2.004, 4.007, 2.834], [0.0, 4.007, 4.25], [0.0, 8.014, 4.25], [-4.007, 4.007, 4.25], [-4.007, 8.014, 4.25], [0.0, 0.0, 4.25], [0.001, 6.01, 5.667], [-0.008, 10.02, 5.675], [-4.009, 6.009, 5.673], [-4.001, 10.015, 5.671], [-0.012, 2.006, 5.664], [-6.025, 5.994, 7.07], [2.008, 6.002, 7.075], [-1.998, 6.011, 7.081], [-2.01, 2.035, 7.084], [-2.005, 10.0, 7.098], [1.999, 8.028, 8.465], [1.984, 3.986, 8.487], [-6.021, 3.997, 8.505], [-2.006, 7.99, 8.536], [-2.006, 4.036, 8.538], [3.978, 7.99, 9.905], [0.025, 8.056, 9.902], [-4.032, 7.972, 9.906], [-4.028, 4.011, 9.918], [-0.002, 4.028, 9.952], [-4.237, 9.973, 11.247], [0.221, 1.976, 11.29], [-3.92, 2.025, 11.316], [0.136, 6.077, 11.372], [-4.104, 5.989, 11.487], [1.998, 5.567, 13.092], [-5.778, 7.012, 13.231], [0.14, 0.293, 13.291], [-2.648, 2.439, 13.318], [-0.806, 7.607, 13.315], [-1.137, 10.094, 13.334], [-5.386, 4.572, 13.328], [-2.911, 4.914, 13.363], [-3.267, 7.381, 13.358], [1.661, 8.006, 13.377], [-3.531, 9.842, 13.419], [-0.494, 5.156, 13.431], [-0.236, 2.735, 13.432], [-4.696, 8.442, 15.098], [0.934, 4.114, 15.116], [-2.472, 11.232, 15.133], [3.054, 6.907, 15.132], [-2.188, 8.728, 15.14], [-1.59, 3.81, 15.16], [-4.033, 3.506, 15.157], [-6.8, 5.654, 15.162], [0.262, 9.036, 15.163], [0.621, 6.578, 15.161], [-1.282, 1.334, 15.174], [-4.356, 5.983, 15.178], [-1.874, 6.288, 15.189], [-2.657, 2.421, 16.988], [-2.959, 4.895, 16.992], [0.127, 0.265, 16.985], [-0.181, 2.732, 16.972], [-0.478, 5.194, 16.976], [-0.796, 7.662, 16.996], [-1.112, 10.13, 16.978], [-5.421, 4.583, 16.997], [-5.734, 7.054, 16.988], [1.983, 5.507, 16.977], [1.666, 7.969, 17.003], [-3.276, 7.368, 16.984], [-3.578, 9.825, 16.956], [-1.568, 3.811, 18.806], [-1.878, 6.277, 18.81], [-6.81, 5.662, 18.813], [0.898, 4.119, 18.81], [0.59, 6.58, 18.817], [0.277, 9.054, 18.818], [-4.037, 3.502, 18.815], [-4.345, 5.973, 18.818], [-4.653, 8.44, 18.81], [3.057, 6.89, 18.813], [-1.261, 1.348, 18.813], [-2.191, 8.747, 18.806], [-2.496, 11.206, 18.808], [-0.49, 5.196, 20.635], [-0.8, 7.667, 20.631], [-5.731, 7.049, 20.641], [1.977, 5.504, 20.644], [1.666, 7.973, 20.634], [-2.65, 2.426, 20.642], [-2.957, 4.886, 20.636], [-3.268, 7.357, 20.633], [-3.572, 9.821, 20.641], [0.128, 0.266, 20.63], [-0.182, 2.734, 20.636], [-1.107, 10.133, 20.643], [-5.419, 4.581, 20.637], [0.585, 6.593, 22.459], [0.277, 9.055, 22.473], [-4.655, 8.423, 22.478], [3.058, 6.893, 22.457], [-1.263, 1.341, 22.454], [-1.57, 3.81, 22.464], [-1.881, 6.276, 22.447], [-2.188, 8.739, 22.457], [-2.483, 11.219, 22.462], [-6.804, 5.662, 22.457], [0.899, 4.12, 22.475], [-4.032, 3.506, 22.49], [-4.341, 5.961, 22.469]]}, "structure_relaxed_in_r2scan": {"lattice_angstrom": [[4.007, 8.015, 0.0], [-8.015, 4.007, 0.0], [4.058, 2.036, 39.422]], "species": ["Cu", "Cu", "Cu", "Cu", "Cu", "Cu", "Cu", "Cu", "Cu", "Cu", "Cu", "Cu", "Cu", "Cu", "Cu", "Cu", "Cu", "Cu", "Cu", "Cu", "Cu", "Cu", "Cu", "Cu", "Cu", "Cu", "Se", "Se", "Se", "Se", "Se", "Zn", "Zn", "Zn", "Zn", "Zn", "Se", "Se", "Se", "Se", "Se", "Zn", "Zn", "Zn", "Zn", "Zn", "Se", "Se", "Se", "Se", "Se", "Zn", "Zn", "Zn", "Zn", "Zn", "Se", "Se", "Se", "Se", "Se", "Zn", "Zn", "Zn", "Zn", "Zn", "Se", "Se", "Se", "Se", "Se", "Zn", "Zn", "Zn", "Zn", "Zn", "Se", "Se", "Se", "Se", "Se", "Zn", "Zn", "Zn", "Zn", "Zn", "Se", "Se", "Se", "Se", "Se", "Zn", "Zn", "Zn", "Zn", "Zn", "Se", "Se", "Se", "Se", "Se", "Zn", "Zn", "Zn", "Zn", "Zn", "Se", "Se", "Se", "Se", "Se", "Cu", "Cu", "Cu", "Cu", "Cu", "Cu", "Cu", "Cu", "Cu", "Cu", "Cu", "Cu", "Cu", "Cu", "Cu", "Cu", "Cu", "Cu", "Cu", "Cu", "Cu", "Cu", "Cu", "Cu", "Cu", "Cu", "Cu", "Cu", "Cu", "Cu", "Cu", "Cu", "Cu", "Cu", "Cu", "Cu", "Cu", "Cu", "Cu", "Cu", "Cu", "Cu", "Cu", "Cu", "Cu", "Cu", "Cu", "Cu", "Cu", "Cu", "Cu", "Cu", "Cu", "Cu", "Cu", "Cu", "Cu", "Cu", "Cu", "Cu", "Cu", "Cu", "Cu", "Cu", "Cu", "Cu", "Cu", "Cu", "Cu", "Cu", "Cu", "Cu", "Cu", "Cu", "Cu", "Cu", "Cu", "Cu"], "cartesian_positions_angstrom": [[0.082, 6.253, -15.167], [0.398, 3.786, -15.178], [-0.239, 8.702, -15.165], [-4.552, 3.185, -15.175], [-4.868, 5.643, -15.162], [-7.326, 5.289, -15.156], [-2.392, 5.935, -15.146], [-2.084, 3.499, -15.158], [-5.183, 8.103, -15.145], [-2.998, 10.876, -15.139], [-2.681, 8.39, -15.141], [-1.774, 0.969, -15.125], [2.544, 6.591, -15.109], [-0.714, 2.408, -13.444], [-3.146, 2.111, -13.426], [-4.066, 9.465, -13.412], [-5.915, 4.241, -13.39], [-3.813, 7.06, -13.348], [-0.994, 4.826, -13.349], [-1.332, 7.318, -13.333], [1.481, 5.157, -13.336], [-6.28, 6.703, -13.324], [-1.595, 9.791, -13.318], [1.125, 7.66, -13.278], [-3.477, 4.534, -13.3], [3.659, 7.954, -13.092], [0.022, 6.103, -11.512], [-3.958, 5.866, -11.33], [0.065, 1.833, -11.334], [-0.03, 9.876, -11.282], [-4.051, 10.21, -11.246], [-1.98, 1.998, -9.938], [-1.967, 6.028, -9.937], [-5.952, 5.975, -9.922], [1.967, 6.024, -9.898], [-2.03, 10.056, -9.901], [-1.966, 4.011, -8.53], [1.996, 3.996, -8.534], [-2.002, 8.018, -8.513], [1.985, 8.024, -8.477], [-5.992, 4.013, -8.452], [-4.011, 8.011, -7.104], [-3.968, 4.011, -7.085], [0.012, 3.997, -7.085], [4.002, 8.009, -7.074], [-0.015, 8.023, -7.071], [0.003, 10.026, -5.661], [-4.004, 6.016, -5.671], [-4.009, 10.007, -5.67], [-0.0, 2.002, -5.661], [-0.0, 6.006, -5.67], [2.004, 6.011, -4.25], [-2.004, 2.004, -4.25], [-2.004, 6.011, -4.25], [-2.004, 10.018, -4.25], [-6.011, 6.011, -4.25], [2.004, 8.014, -2.834], [-2.004, 4.007, -2.834], [-2.004, 8.014, -2.834], [-6.011, 4.007, -2.834], [-6.011, 8.014, -2.834], [-4.007, 8.014, -1.417], [0.0, 0.0, -1.417], [0.0, 4.007, -1.417], [0.0, 8.014, -1.417], [-4.007, 4.007, -1.417], [-4.007, 10.018, 0.0], [0.0, 2.004, 0.0], [0.0, 6.011, 0.0], [0.0, 10.018, 0.0], [-4.007, 6.011, 0.0], [-2.004, 6.011, 1.417], [-2.004, 10.018, 1.417], [-6.011, 6.011, 1.417], [2.004, 6.011, 1.417], [-2.004, 2.004, 1.417], [-2.004, 8.014, 2.834], [-6.011, 4.007, 2.834], [-6.011, 8.014, 2.834], [2.004, 8.014, 2.834], [-2.004, 4.007, 2.834], [0.0, 4.007, 4.25], [0.0, 8.014, 4.25], [-4.007, 4.007, 4.25], [-4.007, 8.014, 4.25], [0.0, 0.0, 4.25], [-0.001, 6.01, 5.665], [-0.008, 10.02, 5.674], [-4.008, 6.01, 5.672], [-4.002, 10.015, 5.67], [-0.013, 2.006, 5.662], [-6.026, 5.996, 7.076], [2.006, 6.003, 7.082], [-1.999, 6.015, 7.086], [-2.011, 2.035, 7.091], [-2.006, 10.004, 7.104], [1.995, 8.03, 8.468], [1.985, 3.988, 8.485], [-6.024, 3.999, 8.507], [-2.004, 7.995, 8.538], [-2.011, 4.038, 8.537], [3.971, 7.992, 9.917], [0.024, 8.062, 9.924], [-4.028, 7.961, 9.911], [-4.034, 4.026, 9.931], [-0.006, 4.033, 9.948], [-4.236, 9.967, 11.246], [0.232, 1.982, 11.288], [-3.914, 2.04, 11.326], [0.141, 6.077, 11.374], [-4.124, 5.997, 11.506], [1.991, 5.564, 13.109], [-5.771, 7.013, 13.247], [0.128, 0.296, 13.32], [-2.637, 2.426, 13.324], [-0.8, 7.622, 13.333], [-1.141, 10.096, 13.337], [-5.403, 4.564, 13.336], [-2.916, 4.91, 13.36], [-3.258, 7.384, 13.357], [1.666, 8.002, 13.395], [-3.54, 9.853, 13.42], [-0.496, 5.175, 13.436], [-0.227, 2.739, 13.433], [-4.69, 8.443, 15.1], [0.934, 4.119, 15.12], [-2.475, 11.233, 15.15], [3.053, 6.911, 15.147], [-2.188, 8.729, 15.154], [-1.588, 3.816, 15.168], [-4.031, 3.509, 15.147], [-6.8, 5.656, 15.172], [0.263, 9.038, 15.165], [0.619, 6.58, 15.165], [-1.28, 1.341, 15.188], [-4.356, 5.983, 15.17], [-1.88, 6.291, 15.197], [-2.66, 2.426, 16.987], [-2.961, 4.896, 16.995], [0.127, 0.266, 16.996], [-0.181, 2.739, 16.978], [-0.476, 5.196, 16.979], [-0.794, 7.666, 17.002], [-1.11, 10.133, 16.977], [-5.416, 4.585, 16.999], [-5.734, 7.057, 16.987], [1.985, 5.508, 16.976], [1.664, 7.971, 17.01], [-3.281, 7.37, 16.988], [-3.577, 9.825, 16.962], [-1.568, 3.815, 18.794], [-1.878, 6.28, 18.8], [-6.809, 5.666, 18.803], [0.899, 4.122, 18.801], [0.59, 6.581, 18.81], [0.276, 9.059, 18.811], [-4.037, 3.504, 18.81], [-4.345, 5.976, 18.81], [-4.654, 8.443, 18.805], [3.057, 6.891, 18.804], [-1.261, 1.353, 18.8], [-2.192, 8.749, 18.795], [-2.494, 11.208, 18.797], [-0.488, 5.198, 20.626], [-0.799, 7.671, 20.62], [-5.732, 7.052, 20.638], [1.977, 5.506, 20.643], [1.667, 7.976, 20.625], [-2.652, 2.429, 20.638], [-2.96, 4.89, 20.628], [-3.271, 7.36, 20.623], [-3.573, 9.824, 20.631], [0.128, 0.269, 20.616], [-0.182, 2.737, 20.624], [-1.108, 10.137, 20.638], [-5.421, 4.585, 20.63], [0.586, 6.596, 22.436], [0.276, 9.06, 22.45], [-4.655, 8.428, 22.46], [3.062, 6.899, 22.436], [-1.263, 1.345, 22.432], [-1.571, 3.814, 22.444], [-1.88, 6.28, 22.42], [-2.19, 8.743, 22.436], [-2.484, 11.223, 22.445], [-6.811, 5.664, 22.436], [0.896, 4.121, 22.457], [-4.034, 3.509, 22.469], [-4.344, 5.964, 22.446]]}}, {"contact_face": "(111)", "contact_strains_percent": [0.2, -3.6], "area_angstrom2": 80.3, "formula": "Cu105Se45Zn40", "electron_barrier_eV": 0.97, "hole_barrier_eV": 1.32, "interface_energy_J_per_m2": 1.11, "k_mesh": [4, 4, 1], "largest_force_eV_per_angstrom": 0.03, "relaxation_settled": true, "thickest_mixed_layer_angstrom": 0.0, "contact_atoms": 105, "contact_atoms_over_3.6_angstrom_from_the_semiconductors": 75, "structure_from_the_learned_potential": {"lattice_angstrom": [[4.007, 8.015, 0.0], [-8.015, 4.007, 0.0], [3.213, -3.434, 39.253]], "species": ["Cu", "Cu", "Cu", "Cu", "Cu", "Cu", "Cu", "Cu", "Cu", "Cu", "Cu", "Cu", "Cu", "Cu", "Cu", "Cu", "Cu", "Cu", "Cu", "Cu", "Cu", "Cu", "Cu", "Cu", "Cu", "Cu", "Cu", "Cu", "Cu", "Cu", "Se", "Se", "Se", "Se", "Se", "Zn", "Zn", "Zn", "Zn", "Zn", "Se", "Se", "Se", "Se", "Se", "Zn", "Zn", "Zn", "Zn", "Zn", "Se", "Se", "Se", "Se", "Se", "Zn", "Zn", "Zn", "Zn", "Zn", "Se", "Se", "Se", "Se", "Se", "Zn", "Zn", "Zn", "Zn", "Zn", "Se", "Se", "Se", "Se", "Se", "Zn", "Zn", "Zn", "Zn", "Zn", "Se", "Se", "Se", "Se", "Se", "Zn", "Zn", "Zn", "Zn", "Zn", "Se", "Se", "Se", "Se", "Se", "Zn", "Zn", "Zn", "Zn", "Zn", "Se", "Se", "Se", "Se", "Se", "Zn", "Zn", "Zn", "Zn", "Zn", "Se", "Se", "Se", "Se", "Se", "Cu", "Cu", "Cu", "Cu", "Cu", "Cu", "Cu", "Cu", "Cu", "Cu", "Cu", "Cu", "Cu", "Cu", "Cu", "Cu", "Cu", "Cu", "Cu", "Cu", "Cu", "Cu", "Cu", "Cu", "Cu", "Cu", "Cu", "Cu", "Cu", "Cu", "Cu", "Cu", "Cu", "Cu", "Cu", "Cu", "Cu", "Cu", "Cu", "Cu", "Cu", "Cu", "Cu", "Cu", "Cu", "Cu", "Cu", "Cu", "Cu", "Cu", "Cu", "Cu", "Cu", "Cu", "Cu", "Cu", "Cu", "Cu", "Cu", "Cu", "Cu", "Cu", "Cu", "Cu", "Cu", "Cu", "Cu", "Cu", "Cu", "Cu", "Cu", "Cu", "Cu", "Cu", "Cu"], "cartesian_positions_angstrom": [[-2.9, 10.297, -15.514], [0.826, 7.086, -15.507], [-2.634, 1.491, -15.497], [3.244, 7.892, -15.504], [-3.991, 5.477, -15.479], [-0.256, 2.292, -15.482], [-1.578, 6.287, -15.469], [0.277, 4.674, -15.464], [-3.456, 7.892, -15.466], [-6.39, 4.695, -15.462], [2.689, 5.476, -15.469], [-4.506, 3.102, -15.465], [-1.049, 8.684, -15.459], [-5.855, 7.113, -15.396], [-2.141, 3.905, -15.324], [-4.325, 10.547, -13.496], [1.82, 8.105, -13.495], [-0.039, 9.696, -13.489], [-2.963, 6.492, -13.47], [-5.926, 3.292, -13.446], [1.304, 5.688, -13.442], [-5.39, 5.69, -13.423], [0.218, 0.876, -13.419], [-2.461, 8.909, -13.41], [-0.572, 7.329, -13.4], [-1.645, 2.498, -13.367], [0.755, 3.302, -13.352], [-1.099, 4.9, -13.324], [-4.827, 8.107, -13.251], [-3.542, 4.084, -13.063], [-0.037, 6.1, -11.367], [-4.028, 5.968, -11.357], [-0.006, 2.042, -11.347], [-3.968, 9.748, -11.344], [-3.98, 2.261, -11.266], [2.009, 5.982, -9.964], [-2.018, 5.994, -9.901], [-6.031, 6.012, -9.904], [-1.987, 10.02, -9.914], [-1.987, 2.025, -9.896], [2.016, 7.996, -8.547], [1.999, 4.009, -8.509], [-1.993, 8.01, -8.511], [-6.03, 4.008, -8.504], [-1.99, 4.017, -8.476], [0.018, 8.008, -7.098], [-4.002, 8.018, -7.086], [3.994, 8.014, -7.08], [-4.017, 4.01, -7.079], [0.012, 4.014, -7.059], [0.001, 10.011, -5.679], [-4.01, 6.015, -5.672], [-4.009, 10.018, -5.671], [-0.003, 2.001, -5.666], [0.005, 6.02, -5.664], [2.004, 6.011, -4.25], [-2.004, 2.004, -4.25], [-2.004, 6.011, -4.25], [-2.004, 10.018, -4.25], [-6.011, 6.011, -4.25], [2.004, 8.014, -2.834], [-2.004, 4.007, -2.834], [-2.004, 8.014, -2.834], [-6.011, 4.007, -2.834], [-6.011, 8.014, -2.834], [-4.007, 8.014, -1.417], [0.0, 0.0, -1.417], [0.0, 4.007, -1.417], [0.0, 8.014, -1.417], [-4.007, 4.007, -1.417], [-4.007, 10.018, 0.0], [0.0, 2.004, 0.0], [0.0, 6.011, 0.0], [0.0, 10.018, 0.0], [-4.007, 6.011, 0.0], [-2.004, 6.011, 1.417], [-2.004, 10.018, 1.417], [-6.011, 6.011, 1.417], [2.004, 6.011, 1.417], [-2.004, 2.004, 1.417], [-2.004, 8.014, 2.834], [-6.011, 4.007, 2.834], [-6.011, 8.014, 2.834], [2.004, 8.014, 2.834], [-2.004, 4.007, 2.834], [0.0, 4.007, 4.25], [0.0, 8.014, 4.25], [-4.007, 4.007, 4.25], [-4.007, 8.014, 4.25], [0.0, 0.0, 4.25], [-0.002, 6.015, 5.671], [0.0, 10.012, 5.673], [-4.014, 6.016, 5.678], [-4.014, 10.015, 5.665], [0.002, 2.002, 5.676], [-2.013, 10.003, 7.068], [-2.004, 6.024, 7.078], [2.003, 6.011, 7.078], [-2.001, 1.984, 7.082], [-6.014, 6.026, 7.097], [-6.001, 3.991, 8.484], [-2.006, 4.005, 8.48], [2.02, 7.996, 8.529], [-2.014, 8.019, 8.527], [1.979, 4.031, 8.532], [-3.998, 3.975, 9.884], [-7.978, 4.0, 9.911], [-0.043, 4.032, 9.926], [0.004, 8.02, 9.921], [-4.024, 8.007, 9.935], [-4.251, 5.954, 11.294], [-3.746, 2.009, 11.328], [0.089, 2.011, 11.338], [-0.273, 6.033, 11.347], [-3.892, 10.026, 11.364], [-6.008, 5.735, 13.111], [-2.244, 2.535, 13.264], [-4.12, 4.136, 13.322], [-6.563, 3.313, 13.338], [-1.702, 4.949, 13.335], [-1.188, 7.332, 13.39], [0.168, 3.338, 13.419], [-3.06, 8.931, 13.427], [3.042, 6.536, 13.431], [1.199, 8.159, 13.422], [-0.711, 9.746, 13.443], [0.719, 5.735, 13.453], [-0.406, 0.916, 13.443], [-3.562, 6.537, 13.449], [-5.453, 8.132, 13.449], [-5.553, 4.358, 15.339], [-1.28, 3.55, 15.398], [-2.608, 7.568, 15.443], [-3.664, 2.766, 15.436], [-5.023, 6.745, 15.446], [-3.126, 5.146, 15.445], [0.633, 1.953, 15.451], [-3.943, 11.578, 15.463], [-1.806, 1.162, 15.457], [1.133, 4.363, 15.47], [1.671, 6.776, 15.475], [-0.22, 8.367, 15.472], [-2.075, 9.978, 15.477], [-0.744, 5.956, 15.488], [-4.483, 9.165, 15.504], [-1.622, 8.591, 17.547], [-2.157, 6.188, 17.537], [-2.676, 3.781, 17.531], [0.792, 9.397, 17.526], [-3.484, 10.201, 17.544], [-4.023, 7.785, 17.538], [-4.558, 5.375, 17.497], [-5.081, 2.989, 17.515], [2.665, 7.798, 17.548], [2.119, 5.392, 17.558], [-6.42, 6.993, 17.543], [-6.941, 4.585, 17.52], [0.254, 6.993, 17.541], [-0.285, 4.579, 17.536], [-0.804, 2.184, 17.517], [-3.029, 8.818, 19.617], [-3.568, 6.408, 19.61], [-4.099, 4.011, 19.619], [-0.616, 9.626, 19.609], [3.126, 6.422, 19.632], [-5.431, 8.02, 19.626], [-5.964, 5.613, 19.618], [-2.488, 11.227, 19.619], [1.252, 8.019, 19.614], [0.709, 5.615, 19.625], [0.175, 3.208, 19.629], [-0.346, 0.809, 19.618], [-1.157, 7.215, 19.618], [-1.693, 4.811, 19.624], [-2.222, 2.409, 19.62], [-4.434, 9.048, 21.7], [-4.977, 6.637, 21.704], [-5.523, 4.24, 21.724], [-2.028, 9.844, 21.686], [1.719, 6.639, 21.7], [1.17, 4.238, 21.702], [0.638, 1.83, 21.722], [-3.891, 11.465, 21.729], [-0.152, 8.248, 21.682], [-0.702, 5.837, 21.708], [-1.243, 3.437, 21.724], [-1.767, 1.03, 21.699], [-2.566, 7.436, 21.685], [-3.109, 5.034, 21.708], [-3.633, 2.642, 21.719]]}, "structure_relaxed_in_r2scan": {"lattice_angstrom": [[4.007, 8.015, 0.0], [-8.015, 4.007, 0.0], [3.216, -3.409, 39.265]], "species": ["Cu", "Cu", "Cu", "Cu", "Cu", "Cu", "Cu", "Cu", "Cu", "Cu", "Cu", "Cu", "Cu", "Cu", "Cu", "Cu", "Cu", "Cu", "Cu", "Cu", "Cu", "Cu", "Cu", "Cu", "Cu", "Cu", "Cu", "Cu", "Cu", "Cu", "Se", "Se", "Se", "Se", "Se", "Zn", "Zn", "Zn", "Zn", "Zn", "Se", "Se", "Se", "Se", "Se", "Zn", "Zn", "Zn", "Zn", "Zn", "Se", "Se", "Se", "Se", "Se", "Zn", "Zn", "Zn", "Zn", "Zn", "Se", "Se", "Se", "Se", "Se", "Zn", "Zn", "Zn", "Zn", "Zn", "Se", "Se", "Se", "Se", "Se", "Zn", "Zn", "Zn", "Zn", "Zn", "Se", "Se", "Se", "Se", "Se", "Zn", "Zn", "Zn", "Zn", "Zn", "Se", "Se", "Se", "Se", "Se", "Zn", "Zn", "Zn", "Zn", "Zn", "Se", "Se", "Se", "Se", "Se", "Zn", "Zn", "Zn", "Zn", "Zn", "Se", "Se", "Se", "Se", "Se", "Cu", "Cu", "Cu", "Cu", "Cu", "Cu", "Cu", "Cu", "Cu", "Cu", "Cu", "Cu", "Cu", "Cu", "Cu", "Cu", "Cu", "Cu", "Cu", "Cu", "Cu", "Cu", "Cu", "Cu", "Cu", "Cu", "Cu", "Cu", "Cu", "Cu", "Cu", "Cu", "Cu", "Cu", "Cu", "Cu", "Cu", "Cu", "Cu", "Cu", "Cu", "Cu", "Cu", "Cu", "Cu", "Cu", "Cu", "Cu", "Cu", "Cu", "Cu", "Cu", "Cu", "Cu", "Cu", "Cu", "Cu", "Cu", "Cu", "Cu", "Cu", "Cu", "Cu", "Cu", "Cu", "Cu", "Cu", "Cu", "Cu", "Cu", "Cu", "Cu", "Cu", "Cu", "Cu"], "cartesian_positions_angstrom": [[-2.898, 10.304, -15.522], [0.832, 7.095, -15.505], [-2.632, 1.499, -15.511], [3.243, 7.896, -15.504], [-3.997, 5.48, -15.478], [-0.253, 2.299, -15.478], [-1.578, 6.3, -15.463], [0.274, 4.681, -15.471], [-3.458, 7.892, -15.476], [-6.39, 4.702, -15.476], [2.693, 5.487, -15.463], [-4.505, 3.108, -15.474], [-1.043, 8.688, -15.47], [-5.857, 7.123, -15.407], [-2.14, 3.909, -15.35], [-4.313, 10.552, -13.474], [1.829, 8.12, -13.496], [-0.033, 9.716, -13.491], [-2.964, 6.512, -13.462], [-5.927, 3.311, -13.473], [1.312, 5.712, -13.439], [-5.402, 5.711, -13.422], [0.214, 0.888, -13.411], [-2.448, 8.924, -13.438], [-0.566, 7.347, -13.381], [-1.65, 2.512, -13.382], [0.752, 3.326, -13.349], [-1.106, 4.912, -13.333], [-4.83, 8.116, -13.261], [-3.549, 4.101, -13.092], [-0.04, 6.082, -11.36], [-4.017, 5.956, -11.354], [0.012, 2.052, -11.34], [-3.99, 9.731, -11.318], [-3.972, 2.244, -11.255], [1.999, 5.987, -9.96], [-2.017, 5.993, -9.896], [-6.016, 6.0, -9.902], [-1.994, 10.016, -9.929], [-1.974, 2.015, -9.901], [2.011, 7.997, -8.53], [1.999, 4.004, -8.499], [-1.995, 8.011, -8.5], [-6.025, 4.0, -8.491], [-1.987, 4.01, -8.468], [0.013, 8.008, -7.097], [-4.003, 8.017, -7.089], [3.995, 8.011, -7.084], [-4.013, 4.006, -7.081], [0.014, 4.009, -7.062], [0.001, 10.012, -5.671], [-4.009, 6.014, -5.666], [-4.008, 10.016, -5.665], [-0.002, 1.998, -5.661], [0.006, 6.017, -5.659], [2.004, 6.011, -4.25], [-2.004, 2.004, -4.25], [-2.004, 6.011, -4.25], [-2.004, 10.018, -4.25], [-6.011, 6.011, -4.25], [2.004, 8.014, -2.834], [-2.004, 4.007, -2.834], [-2.004, 8.014, -2.834], [-6.011, 4.007, -2.834], [-6.011, 8.014, -2.834], [-4.007, 8.014, -1.417], [0.0, 0.0, -1.417], [0.0, 4.007, -1.417], [0.0, 8.014, -1.417], [-4.007, 4.007, -1.417], [-4.007, 10.018, 0.0], [0.0, 2.004, 0.0], [0.0, 6.011, 0.0], [0.0, 10.018, 0.0], [-4.007, 6.011, 0.0], [-2.004, 6.011, 1.417], [-2.004, 10.018, 1.417], [-6.011, 6.011, 1.417], [2.004, 6.011, 1.417], [-2.004, 2.004, 1.417], [-2.004, 8.014, 2.834], [-6.011, 4.007, 2.834], [-6.011, 8.014, 2.834], [2.004, 8.014, 2.834], [-2.004, 4.007, 2.834], [0.0, 4.007, 4.25], [0.0, 8.014, 4.25], [-4.007, 4.007, 4.25], [-4.007, 8.014, 4.25], [0.0, 0.0, 4.25], [-0.002, 6.016, 5.663], [-0.004, 10.012, 5.664], [-4.012, 6.018, 5.668], [-4.019, 10.016, 5.659], [0.0, 2.003, 5.668], [-2.017, 10.002, 7.07], [-2.005, 6.032, 7.082], [1.998, 6.015, 7.082], [-2.007, 1.988, 7.081], [-6.014, 6.028, 7.093], [-6.007, 3.996, 8.467], [-2.009, 4.01, 8.465], [2.009, 8.005, 8.514], [-2.017, 8.025, 8.519], [1.979, 4.03, 8.514], [-4.005, 3.986, 9.877], [-7.986, 4.009, 9.902], [-0.039, 4.034, 9.919], [0.002, 8.021, 9.937], [-4.032, 8.018, 9.941], [-4.272, 5.966, 11.282], [-3.746, 2.028, 11.311], [0.06, 2.015, 11.327], [-0.314, 6.027, 11.331], [-3.886, 10.04, 11.344], [-6.022, 5.725, 13.114], [-2.246, 2.515, 13.258], [-4.127, 4.119, 13.338], [-6.556, 3.306, 13.35], [-1.72, 4.93, 13.348], [-1.191, 7.324, 13.404], [0.162, 3.332, 13.412], [-3.063, 8.916, 13.41], [3.042, 6.515, 13.414], [1.2, 8.135, 13.439], [-0.703, 9.734, 13.432], [0.71, 5.724, 13.428], [-0.411, 0.902, 13.436], [-3.573, 6.521, 13.442], [-5.463, 8.115, 13.464], [-5.543, 4.346, 15.357], [-1.274, 3.535, 15.408], [-2.604, 7.556, 15.446], [-3.651, 2.751, 15.438], [-5.013, 6.73, 15.457], [-3.118, 5.131, 15.451], [0.645, 1.938, 15.443], [-3.933, 11.564, 15.463], [-1.797, 1.144, 15.46], [1.136, 4.347, 15.468], [1.674, 6.755, 15.474], [-0.211, 8.356, 15.474], [-2.069, 9.958, 15.474], [-0.74, 5.941, 15.484], [-4.477, 9.151, 15.497], [-1.619, 8.593, 17.556], [-2.153, 6.192, 17.541], [-2.671, 3.786, 17.544], [0.796, 9.399, 17.532], [-3.482, 10.201, 17.539], [-4.02, 7.79, 17.541], [-4.553, 5.374, 17.509], [-5.081, 2.992, 17.509], [2.666, 7.798, 17.55], [2.121, 5.392, 17.561], [-6.415, 6.997, 17.548], [-6.941, 4.591, 17.529], [0.254, 6.996, 17.538], [-0.279, 4.581, 17.539], [-0.799, 2.185, 17.51], [-3.028, 8.818, 19.622], [-3.57, 6.41, 19.617], [-4.097, 4.01, 19.629], [-0.616, 9.629, 19.608], [3.13, 6.42, 19.631], [-5.427, 8.023, 19.629], [-5.959, 5.617, 19.626], [-2.485, 11.226, 19.615], [1.254, 8.018, 19.618], [0.706, 5.615, 19.626], [0.177, 3.207, 19.635], [-0.347, 0.812, 19.62], [-1.15, 7.215, 19.623], [-1.688, 4.817, 19.628], [-2.218, 2.409, 19.618], [-4.427, 9.055, 21.705], [-4.972, 6.648, 21.718], [-5.518, 4.245, 21.726], [-2.023, 9.851, 21.692], [1.722, 6.646, 21.7], [1.178, 4.245, 21.7], [0.643, 1.838, 21.735], [-3.888, 11.473, 21.715], [-0.152, 8.256, 21.683], [-0.695, 5.844, 21.721], [-1.24, 3.442, 21.724], [-1.766, 1.034, 21.701], [-2.559, 7.444, 21.689], [-3.102, 5.043, 21.714], [-3.629, 2.65, 21.722]]}}], "notes_on_the_results": {"notes": ["in cells 1, 2, 3 and 4 the two interfaces together are rich in the semiconductor's anions, as the search could choose among a face's endings and add atoms; a real contact with fewer to draw on could have another barrier", "the search could add or remove atoms at the chemical potentials given, as if from a reservoir, and the interface energy includes what that gained; had the two crystals been their only source, with pure elements left over, the same cells would give 1.59 J/m², or less if those elements reacted in turn", "the calculated gap is 0.2 to 0.4 eV narrower than the measured one"]}, "run_times": ["structure search with the learned potential PET-MAD, 4 runs (148 to 191 atoms): 599 to 866 s each on 16 vCPUs (AMD EPYC, Intel Xeon).", "r²SCAN relaxation in our DFT code, 4 runs (148 to 191 atoms): 256 to 479 s each on 16 vCPUs (AMD EPYC, Intel Xeon).", "r²SCAN single point in our DFT code (148 atoms): 1,479 s on 60 vCPUs (Intel Xeon).", "r²SCAN single point in our DFT code, 3 runs (189 to 191 atoms): 512 to 746 s each on 60 vCPUs (Intel Xeon)."]}